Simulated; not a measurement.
{"material": "amorphous SiO₂/largely crystalline HfO₂ with an oxide layer of 50% La and 50% Mo", "family": "dipole layers between amorphous silica and largely crystalline hafnia", "design": {"dopant": "La", "codopant": "Mo", "share": 50}, "added_cations_1e14_per_cm2": {"La": 3.63, "Mo": 3.63}, "method": "Learned potentials made this structure. NEP89 quenched the two films, and PET-MAD relaxed them, and then, with every mass set to 25 u, melted the middle of the stack at 5000 K, held it at 3200 K for 4.5 ps, cooled it to 1400 K in 9 ps and then to 100 K, and relaxed it. r²SCAN at 500 eV (PAW, Γ point, dipole correction) then relaxed it for up to 12 steps, towards 0.12 eV/Å. Atoms tagged 0 stayed where the potentials put them, and those tagged 2 moved as one body. The undoped stacks' and crystalline oxides' values were calculated beforehand in the DFT code, with the same PAW files. A threshold shift is the vacuum step of a blank, which is the same stack with a layer of HfO₂, less this stack's.", "check_against_measurements": "This method missed its check: for six elements, differences between mean shifts were 0.32 V off, where 0.25 was allowed and predicting no change gives 0.44. That supports a large change's direction, and not its size. The other quantities are unchecked. No measured shift was compared for Mo.", "limits": "There is no silicon channel, gate metal or fixed charge, and the layer was put at the interface by hand. The potentials have no explicit long-range electrostatics. PET-MAD's energies favour large dipoles more than r²SCAN's do, so it probably exaggerates differences between layers. The slab's free faces can set its gap. The melt's height is fixed by an assumed volume for each oxide, which the added thickness mostly repeats.", "note": "This is one small glass. Its step scatters from glass to glass by 0.6 to 1.2 V, depending on the layer, so only the mean of many is a prediction. A state's shares are as the DFT code divides it among the atoms, and another division would give other shares.", "zero_of_the_shifts": "The blank only adds HfO₂ to HfO₂, which should shift nothing, yet its vacuum step lies 0.26 ± 0.05 V from that of the stack with no layer, for an unknown cause. So the zero of these shifts is unsure by about that much, and those from the blank were mostly more negative than the measured ones.", "threshold_shift_of_all_cells_V": {"mean": -0.446, "standard_error": 0.066, "cells": 127, "mean_from_the_stack_with_no_layer": -0.179}, "r2SCAN": {"vacuum_step_hafnia_less_silica_eV": -0.963, "slab_gap_eV": 2.566, "highest_filled_state_shares": {"Si": 0.0, "O": 0.95, "Hf": 0.04, "La": 0.01, "Mo": 0.0}, "lowest_empty_state_shares": {"Si": 0.0, "O": 0.37, "Hf": 0.05, "La": 0.0, "Mo": 0.58}, "threshold_shift_V": -1.012, "largest_force_left_eV_per_angstrom": 0.113, "dopants": {"La": {"effective_coordination_number": 5.42, "oxygen_bond_angstrom": 2.432, "share_of_its_oxygens_on_Si": 0.3, "share_of_its_oxygens_on_Hf": 0.35}, "Mo": {"effective_coordination_number": 4.08, "oxygen_bond_angstrom": 1.804, "share_of_its_oxygens_on_Si": 0.11, "share_of_its_oxygens_on_Hf": 0.44}}, "Si_O_Si_bridges": 44, "oxygens_on_one_Si": 8, "O_O_bonds": 0}, "structure_from_the_learned_potentials": {"cell_angstrom": [10.5, 10.5, 30.0], "elements": "Si Si O O O Si O Si Si O O Si O O Si O O O O O O Si O O Si Si Si Si O O O Si O O O O Si O Si O O O O O Si O O O Si O O Si O Si O O Si O O O Si O Si O O O O O Si O Si O O O O Hf O Hf O Hf O O Hf O Hf Hf O O Hf O O O Hf O Hf O Hf O O O Hf O Hf O Hf Hf O Hf O O O O O O O O O O O O Hf O O O O Hf Hf O O Hf O O O Hf Hf Hf O Hf O O Hf O O O O O La O O La O Mo O O O O O O Mo La O La O O O Mo O Mo O O", "tags": "01101100010001111011011010111101100111011111110010010011101000001100010021211111222212222112121221111122111221211121212122121212122221222111221111111111111111111111111111", "positions_angstrom": [[5.265, 9.789, 6.169], [7.588, 5.739, 9.199], [4.498, 2.326, 20.065], [4.364, 3.748, 6.574], [8.604, 5.12, 10.298], [1.343, 4.654, 12.565], [2.082, 4.79, 7.224], [4.171, 7.804, 8.182], [0.012, 1.104, 6.896], [5.183, 10.12, 10.52], [4.382, 6.175, 7.902], [0.307, 8.926, 5.904], [2.952, 1.602, 7.379], [9.526, 10.424, 11.042], [9.32, 8.824, 11.227], [8.06, 1.244, 12.606], [7.013, 5.746, 12.442], [5.263, 8.869, 7.546], [9.641, 2.66, 10.802], [10.379, 8.317, 12.393], [6.665, 4.502, 8.694], [4.509, 8.712, 11.056], [1.768, 2.923, 9.119], [0.81, 10.486, 6.007], [0.044, 8.429, 14.008], [8.231, 9.89, 6.141], [0.762, 0.879, 14.334], [6.796, 7.129, 11.65], [2.391, 3.487, 12.15], [3.398, 9.576, 11.973], [0.596, 0.721, 8.394], [6.562, 4.177, 12.472], [10.382, 9.982, 14.511], [3.448, 6.298, 5.533], [4.139, 8.991, 5.243], [7.899, 8.295, 11.832], [3.87, 0.437, 11.09], [6.624, 3.36, 11.005], [2.056, 1.378, 8.712], [1.429, 7.889, 14.682], [9.443, 8.188, 9.737], [2.344, 5.856, 13.117], [6.682, 6.793, 10.052], [4.947, 4.146, 12.784], [9.924, 4.198, 10.266], [4.254, 1.784, 11.839], [1.498, 8.148, 5.113], [10.365, 4.466, 8.7], [9.483, 1.36, 11.826], [6.758, 9.815, 5.482], [2.825, 8.132, 7.324], [5.736, 3.528, 9.613], [8.307, 6.558, 7.994], [2.994, 7.885, 5.716], [3.934, 7.942, 9.769], [2.773, 0.63, 9.927], [3.939, 3.396, 11.766], [8.932, 0.849, 6.533], [0.493, 4.45, 13.919], [9.318, 9.075, 5.215], [3.603, 5.219, 6.794], [0.397, 2.699, 6.785], [4.455, 2.186, 7.18], [5.073, 0.924, 6.343], [4.286, 3.962, 10.261], [0.469, 4.94, 11.254], [5.297, 2.321, 8.579], [10.45, 8.149, 7.322], [1.056, 3.74, 7.894], [5.335, 7.757, 12.04], [9.045, 8.014, 8.152], [8.076, 9.159, 7.574], [2.002, 5.715, 24.827], [5.346, 7.194, 21.21], [8.997, 5.715, 24.824], [8.915, 8.613, 19.432], [6.859, 7.799, 14.511], [3.759, 6.11, 20.77], [1.766, 8.755, 17.25], [7.386, 0.687, 20.733], [8.99, 2.906, 24.883], [1.996, 0.464, 24.833], [0.248, 1.756, 24.461], [0.252, 0.503, 22.878], [8.917, 3.372, 19.566], [9.004, 9.594, 23.364], [9.002, 0.466, 24.835], [0.248, 3.229, 23.075], [3.749, 7.005, 24.459], [0.192, 4.61, 19.254], [5.49, 4.66, 21.223], [5.499, 8.155, 24.886], [7.043, 6.253, 20.818], [5.495, 0.464, 24.82], [1.993, 8.669, 19.328], [7.257, 0.498, 22.877], [2.0, 4.342, 23.356], [8.988, 9.814, 21.212], [2.005, 4.657, 21.193], [1.973, 9.841, 21.181], [0.334, 7.559, 16.772], [7.853, 10.415, 18.936], [8.995, 4.34, 23.358], [7.235, 5.751, 22.877], [0.214, 5.989, 20.719], [3.668, 0.668, 20.802], [0.11, 2.093, 19.192], [5.492, 4.345, 23.36], [2.002, 2.907, 24.884], [8.988, 4.635, 21.21], [1.999, 8.157, 24.885], [9.05, 1.881, 21.046], [2.964, 4.002, 15.241], [6.982, 2.485, 19.852], [7.254, 8.475, 23.074], [0.193, 9.922, 19.203], [5.495, 5.713, 24.838], [8.991, 7.126, 20.835], [3.737, 0.496, 22.872], [7.014, 4.906, 19.217], [5.5, 9.586, 23.356], [5.492, 2.905, 24.884], [2.331, 0.531, 14.625], [3.75, 8.471, 23.067], [3.827, 7.564, 19.017], [3.744, 1.756, 24.453], [1.819, 3.361, 19.486], [3.746, 3.219, 23.059], [5.545, 10.24, 21.014], [7.249, 7.004, 24.461], [0.252, 8.475, 23.064], [0.254, 5.752, 22.872], [7.242, 3.225, 23.065], [0.24, 0.733, 20.774], [0.252, 7.009, 24.455], [2.001, 9.593, 23.358], [3.754, 5.748, 22.876], [5.235, 8.853, 18.575], [2.472, 2.631, 17.832], [3.595, 6.618, 15.511], [7.245, 1.758, 24.455], [9.004, 8.155, 24.887], [3.873, 4.729, 19.224], [1.949, 7.168, 20.752], [1.973, 1.881, 20.87], [4.668, 9.856, 16.805], [9.602, 0.821, 17.311], [9.518, 7.6, 14.979], [0.194, 7.34, 18.868], [3.764, 8.989, 14.918], [7.449, 3.478, 13.618], [2.302, 5.56, 15.006], [6.993, 7.947, 19.461], [0.968, 5.682, 16.316], [3.559, 10.1, 19.136], [5.461, 2.245, 14.733], [0.189, 1.871, 15.484], [5.932, 10.321, 13.889], [5.497, 3.699, 19.292], [9.176, 3.798, 15.335], [8.82, 2.985, 17.528], [3.779, 1.76, 16.391], [5.451, 3.213, 17.632], [7.911, 1.191, 15.45], [8.948, 8.451, 17.237], [6.807, 1.314, 14.087], [6.229, 7.77, 17.073], [7.615, 7.456, 15.999], [0.259, 1.441, 12.863], [7.954, 5.747, 16.156]]}, "structure_after_r2SCAN": {"cell_angstrom": [10.5, 10.5, 30.0], "elements": "Si Si O O O Si O Si Si O O Si O O Si O O O O O O Si O O Si Si Si Si O O O Si O O O O Si O Si O O O O O Si O O O Si O O Si O Si O O Si O O O Si O Si O O O O O Si O Si O O O O Hf O Hf O Hf O O Hf O Hf Hf O O Hf O O O Hf O Hf O Hf O O O Hf O Hf O Hf Hf O Hf O O O O O O O O O O O O Hf O O O O Hf Hf O O Hf O O O Hf Hf Hf O Hf O O Hf O O O O O La O O La O Mo O O O O O O Mo La O La O O O Mo O Mo O O", "tags": "01101100010001111011011010111101100111011111110010010011101000001100010021211111222212222112121221111122111221211121212122121212122221222111221111111111111111111111111111", "positions_angstrom": [[5.265, 9.789, 6.169], [7.557, 5.765, 9.19], [4.238, 2.781, 19.563], [4.364, 3.748, 6.574], [8.586, 5.206, 10.296], [1.394, 4.899, 12.469], [2.082, 4.79, 7.224], [4.171, 7.804, 8.182], [0.012, 1.104, 6.896], [5.174, 10.176, 10.491], [4.382, 6.175, 7.902], [0.307, 8.926, 5.904], [2.952, 1.602, 7.379], [9.37, 10.541, 10.834], [9.259, 8.95, 11.114], [8.115, 1.335, 12.589], [7.019, 5.822, 12.42], [5.263, 8.869, 7.546], [9.553, 2.76, 10.703], [10.379, 8.535, 12.225], [6.665, 4.502, 8.694], [4.496, 8.77, 11.029], [1.775, 2.924, 9.113], [0.81, 10.486, 6.007], [0.03, 8.658, 13.828], [8.231, 9.89, 6.141], [0.666, 1.131, 14.115], [6.777, 7.197, 11.608], [2.377, 3.649, 12.134], [3.382, 9.64, 11.942], [0.596, 0.721, 8.394], [6.532, 4.257, 12.434], [10.354, 10.203, 14.351], [3.448, 6.298, 5.533], [4.139, 8.991, 5.243], [7.865, 8.377, 11.728], [3.873, 0.501, 11.067], [6.594, 3.395, 10.996], [2.056, 1.378, 8.712], [1.441, 8.14, 14.438], [9.456, 8.204, 9.7], [2.407, 6.117, 12.907], [6.628, 6.818, 10.016], [4.922, 4.254, 12.723], [9.901, 4.285, 10.244], [4.19, 1.875, 11.794], [1.498, 8.148, 5.113], [10.365, 4.466, 8.7], [9.446, 1.44, 11.674], [6.758, 9.815, 5.482], [2.825, 8.132, 7.324], [5.722, 3.544, 9.599], [8.307, 6.558, 7.994], [2.994, 7.885, 5.716], [3.91, 7.985, 9.756], [2.772, 0.626, 9.908], [3.905, 3.496, 11.72], [8.932, 0.849, 6.533], [0.544, 4.825, 13.829], [9.318, 9.075, 5.215], [3.603, 5.219, 6.794], [0.397, 2.699, 6.785], [4.455, 2.186, 7.18], [5.073, 0.924, 6.343], [4.27, 4.019, 10.204], [0.463, 5.055, 11.178], [5.297, 2.321, 8.579], [10.45, 8.149, 7.322], [1.056, 3.74, 7.894], [5.315, 7.809, 12.001], [9.045, 8.014, 8.152], [8.076, 9.159, 7.574], [1.673, 6.33, 24.448], [5.004, 7.775, 20.649], [8.669, 6.33, 24.444], [8.653, 9.156, 19.139], [6.895, 8.154, 14.282], [3.407, 6.626, 20.363], [1.446, 9.256, 16.965], [7.073, 1.26, 20.351], [8.662, 3.52, 24.504], [1.668, 1.079, 24.454], [-0.08, 2.371, 24.082], [-0.076, 1.118, 22.498], [8.642, 3.891, 19.158], [8.676, 10.209, 22.984], [8.674, 1.081, 24.456], [-0.081, 3.844, 22.696], [3.421, 7.62, 24.08], [-0.114, 5.144, 18.851], [5.162, 5.226, 20.826], [5.171, 8.77, 24.507], [6.75, 6.804, 20.429], [5.166, 1.079, 24.44], [1.695, 9.2, 19.031], [6.929, 1.112, 22.498], [1.672, 4.957, 22.976], [8.676, 10.399, 20.859], [1.653, 5.221, 20.819], [1.652, 10.432, 20.822], [0.164, 7.905, 16.545], [7.609, 10.956, 18.6], [8.666, 4.955, 22.978], [6.907, 6.366, 22.498], [-0.101, 6.515, 20.352], [3.384, 1.212, 20.426], [-0.188, 2.629, 18.834], [5.164, 4.96, 22.98], [1.673, 3.522, 24.505], [8.659, 5.203, 20.801], [1.671, 8.772, 24.506], [8.733, 2.457, 20.669], [2.976, 4.409, 15.106], [6.682, 3.05, 19.435], [6.926, 9.09, 22.695], [-0.091, 10.44, 18.88], [5.166, 6.328, 24.458], [8.686, 7.696, 20.542], [3.409, 1.11, 22.493], [6.702, 5.479, 18.826], [5.172, 10.201, 22.977], [5.164, 3.52, 24.505], [2.233, 0.891, 14.48], [3.422, 9.086, 22.687], [3.402, 7.95, 18.579], [3.416, 2.37, 24.074], [1.544, 3.908, 19.066], [3.418, 3.834, 22.679], [5.253, 10.81, 20.725], [6.92, 7.619, 24.082], [-0.076, 9.09, 22.685], [-0.074, 6.367, 22.493], [6.914, 3.84, 22.685], [-0.052, 1.317, 20.408], [-0.076, 7.624, 24.076], [1.673, 10.208, 22.978], [3.425, 6.363, 22.496], [4.911, 9.182, 18.279], [2.116, 3.037, 17.455], [3.65, 7.009, 15.276], [6.917, 2.373, 24.076], [8.676, 8.77, 24.508], [3.486, 5.167, 18.877], [1.636, 7.733, 20.462], [1.707, 2.451, 20.465], [4.486, 10.252, 16.575], [9.378, 1.201, 16.967], [9.505, 7.803, 14.766], [-0.107, 7.832, 18.603], [3.69, 9.335, 14.655], [7.42, 3.547, 13.565], [2.324, 5.966, 14.837], [6.766, 8.463, 19.071], [1.031, 6.111, 16.193], [3.313, 10.51, 18.847], [5.436, 2.303, 14.627], [-0.085, 2.191, 15.09], [5.743, 10.469, 13.452], [5.212, 4.26, 18.908], [9.119, 4.342, 15.103], [8.546, 3.407, 17.128], [3.62, 2.14, 16.201], [5.158, 3.889, 17.229], [7.613, 0.796, 15.337], [8.72, 8.914, 16.922], [6.726, 1.327, 13.934], [5.898, 8.084, 16.748], [7.427, 7.868, 15.866], [0.323, 1.497, 12.553], [7.883, 6.188, 16.091]]}, "run_times": ["melt and quench of 2 cells with the learned potential PET-MAD, 64 runs (170 atoms): 2,538 to 6,444 s each on 4 vCPUs (AMD EPYC, Intel Xeon).", "r²SCAN relaxation, 128 runs (170 atoms): 143 to 1,009 s each on 16 vCPUs (AMD EPYC, Intel Xeon).", "HSE06 single point, 4 runs (170 atoms): 505 to 1,265 s each on 16 vCPUs (AMD EPYC, Intel Xeon)."]}